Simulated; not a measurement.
{"formula": "Rb2Co2PtS4", "space_group": "Fmmm", "property": "a calculation that gave no result", "of": {"calculation": "magnetocrystalline anisotropy", "settings": {"functional": "r2SCAN", "self-consistent": false}}, "method": {"name": "magnetocrystalline anisotropy, for the crystal as relaxed in r²SCAN", "program": "dft"}, "notes": ["The remaining notes are on the crystal's structure and ground state.", "r²SCAN's large moments can open a gap in a chalcogenide or pnictide of Fe, Co or Ni that is really a metal, as FeSe is, though a real gap may also be over twice as wide.", "r²SCAN can choose the wrong magnetic order, or give one to a crystal that really has none."], "caution": "The crystal's structure or ground state is in some doubt; see the notes after the results.", "structure": {"cell": {"a": 5.932, "b": 10.254, "c": 13.794}, "sites": [["Rb", "8i", 0, 0, 0.3384], ["Co", "8e", 0.25, 0.25, 0], ["Pt", "4a", 0, 0, 0], ["S", "16m", 0, 0.1758, 0.1087]], "relaxed_in": "r²SCAN", "starting_structure": "a calculated one from the Open Quantum Materials Database"}, "ground_state": {"method": "r²SCAN", "program": "dft", "energy_above_hull_meV_per_atom": 46, "magnetic_order": "antiferromagnetic"}, "notes_on_the_results": {"notes": ["The anisotropy is not settled, since the spins' response to spin–orbit coupling comes out unstable. An unstable response may be the method's fault, or the calculated collinear order may be no minimum.", "The remaining notes are on the crystal's structure and ground state.", "Against the structure on which the magnetic orders were first compared, the lowest one's relaxation strains the crystal by up to 2.3%."]}, "run_times": {"this_calculation": ["r²SCAN single point with force-theorem magnetic anisotropy, stopped by an error, 3 runs (18 atoms, 54 k-points, spin-polarised): 36 to 60 s each on 16 vCPUs (AMD EPYC), summing to 2.2 min."]}}